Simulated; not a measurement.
{"formula": "Ti2FeIr2CuAl2", "space_group": "P-4m2", "property": "magnetic moments under pressure", "method": {"name": "r²SCAN, from cells of slightly less and more volume with the shape and atoms relaxed, at 0 K", "program": "dft", "known_error": "In our tests of r²SCAN on three strongly magnetic metals, the net moment's fall with pressure was within 12% of the measured one in two of them, but three times too small in YFe₂, and in 29 crystals whose d ln m/d ln V was 1 or more, another meta-GGA found no magnetic order in half, and typically differed by a factor of two in the rest."}, "notes": ["The values leave out spin–orbit coupling.", "The remaining notes are on the crystal's structure and ground state.", "r²SCAN puts the magnetic metals Cr, Fe and Co too low in energy beside many of their compounds, so one that has been made can seem unstable, most of all where that element is among its competing phases.", "r²SCAN can give a metal moments that are too large, or that the real one lacks, and can choose the wrong order."], "values": {"log_moment_slope_with_log_volume": 4.43, "hydrostatic_bulk_modulus_GPa": 185}, "structure": {"cell": {"a": 4.251, "c": 6.061}, "sites": [["Ti", "2g", 0, 0.5, 0.2428], ["Fe", "1a", 0, 0, 0], ["Ir", "1b", 0.5, 0.5, 0], ["Ir", "1d", 0, 0, 0.5], ["Cu", "1c", 0.5, 0.5, 0.5], ["Al", "2g", 0, 0.5, 0.7508]], "relaxed_in": "r²SCAN", "starting_structure": "a calculated one from the Open Quantum Materials Database"}, "ground_state": {"method": "r²SCAN", "program": "dft", "energy_above_hull_meV_per_atom": 2, "magnetic_order": "antiferromagnetic"}, "notes_on_the_results": {"notes": ["With 2% less and more volume (steps of 0.02 in ln V), and the shape and atoms relaxed, in the same magnetic order, the pressure changes by +3.83 and −3.56 GPa, which is a bulk modulus of 185 GPa. Each 1% of volume changes a by 0.32% and c by 0.36%.", "The integral of the spin density's size, which is 0.32 μB per atom, changes by −9.72% when squeezed and by +8.01% when stretched, so d ln m/d ln V is 4.43."]}, "run_times": {"this_property": ["r²SCAN relaxation in a fixed cell, 7 runs (16 atoms, 392 k-points, spin-polarised): from 36 s (1 step) to 98 s (2 steps) on 16 vCPUs, summing to 6.8 min."]}}